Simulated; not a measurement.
{"series": "Core levels after a step on hydroxylated monoclinic ZrO₂(-111), with 2.3 terminal OH, 2.3 bridging OH and 2.3 H₂O per nm²: MMe₃ binds at O–H and loses Me as CH₄", "what_changes": "the central atom M", "about": "These values are gathered from the members' own records, and the series may have further members that aren't given here. A pair of members is compared in the methods that have both. The methods disagree on it if two put it in opposite orders, each by more than any stated margin, and it's otherwise too close to tell if one is within that margin. Signs are counted likewise. A percentage is null where the mean size is within the margin. Agreement between methods doesn't show that they're right.", "quantities": [{"quantity": "C 1s binding energy from the clean face's vacuum level, in eV", "methods_and_checks": ["Plane-wave PAW DFT in VASP 6.6.1, as the difference of total energies with and without a core hole, corrected on a surface for the hole's periodic images. Each functional takes the same structure, which r²SCAN+rVV10 in our DFT code relaxed, mostly from a learned potential's proposal. Each element's binding energies are tied to one measured line, so the functionals' agreement on their size shows little, and it's their changes between members that test them. The runs have a frozen core, and on our test molecules r²SCAN's 2p shifts of Al, Si, P and S were on average 6 to 7% larger than all-electron PySCF's, by up to 0.6 eV, and some metals' were off by as large a share or more. A small shift whose initial- and final-state parts nearly cancel can be off by a larger one. A member with unlike atoms of an element gives the sort that its note names. Unless the quantity names an element, that atom can be of another element from one member to the next, as the one that binds comes first. Outside metals each face has its own zero, its vacuum level, so a change of binding energy between faces includes that of their potentials, and spectra wouldn't show it as it stands. Members can differ in their site and coverage, and their own records have the known errors."], "members": [{"member": "Ga", "note": "1s of C in C2H6Ga, bonded to 3 H and Ga; its own record has a doubt; its sort is unchecked against measurements", "r²SCAN": 288.25, "HSE06": 288.29, "PBEsol": 288.31}, {"member": "In", "note": "1s of C in C2H6In, bonded to 3 H and In; its own record has a doubt; its sort is unchecked against measurements", "r²SCAN": 288.74, "HSE06": 288.8, "PBEsol": 288.81}], "agreement": {"margin": 0.1, "all methods": {"on_each_member's_sign": {"agree": 2, "disagree": 0}, "on_each_pair's_order": {"agree": 1, "disagree": 0}}, "HSE06 against r²SCAN": {"on_each_member's_sign": {"agree": 2, "disagree": 0}, "on_each_pair's_order": {"agree": 1, "disagree": 0}, "mean_difference": 0.05, "mean_absolute_difference_as_percent_of_the_mean_size": 0.0, "mean_absolute_difference_in_changes_between_members_as_percent_of_their_mean_size": 4.1}, "PBEsol against r²SCAN": {"on_each_member's_sign": {"agree": 2, "disagree": 0}, "on_each_pair's_order": {"agree": 1, "disagree": 0}, "mean_difference": 0.065, "mean_absolute_difference_as_percent_of_the_mean_size": 0.0, "mean_absolute_difference_in_changes_between_members_as_percent_of_their_mean_size": 2.0}}}, {"quantity": "shift from the substrate's own line, of a surface atom that the species has changed, in eV", "methods_and_checks": ["Plane-wave PAW DFT in VASP 6.6.1, as the difference of total energies with and without a core hole, corrected on a surface for the hole's periodic images. Each functional takes the same structure, which r²SCAN+rVV10 in our DFT code relaxed, mostly from a learned potential's proposal. Each element's binding energies are tied to one measured line, so the functionals' agreement on their size shows little, and it's their changes between members that test them. The runs have a frozen core, and on our test molecules r²SCAN's 2p shifts of Al, Si, P and S were on average 6 to 7% larger than all-electron PySCF's, by up to 0.6 eV, and some metals' were off by as large a share or more. A small shift whose initial- and final-state parts nearly cancel can be off by a larger one. A member with unlike atoms of an element gives the sort that its note names. Unless the quantity names an element, that atom can be of another element from one member to the next, as the one that binds comes first. Outside metals each face has its own zero, its vacuum level, so a change of binding energy between faces includes that of their potentials, and spectra wouldn't show it as it stands. Members can differ in their site and coverage, and their own records have the known errors."], "members": [{"member": "Ga", "note": "1s of surface O bonded to H and Zr, and to Ga of the species; its own record has a doubt; its sort is unchecked against measurements", "r²SCAN": 1.76, "HSE06": 1.76, "PBEsol": 1.61}, {"member": "In", "note": "1s of surface O bonded to H and Zr, and to In of the species; the mean of 1 at 1.55 and 1 at 1.79 in r²SCAN; its own record has a doubt; its sort is unchecked against measurements", "r²SCAN": 1.67, "HSE06": 1.66, "PBEsol": 1.53}], "agreement": {"margin": 0.1, "all methods": {"on_each_member's_sign": {"agree": 2, "disagree": 0}, "on_each_pair's_order": {"agree": 0, "disagree": 0, "too_close_to_tell": 1}}, "HSE06 against r²SCAN": {"on_each_member's_sign": {"agree": 2, "disagree": 0}, "on_each_pair's_order": {"agree": 0, "disagree": 0, "too_close_to_tell": 1}, "mean_difference": -0.005, "mean_absolute_difference_as_percent_of_the_mean_size": 0.3, "mean_absolute_difference_in_changes_between_members_as_percent_of_their_mean_size": null}, "PBEsol against r²SCAN": {"on_each_member's_sign": {"agree": 2, "disagree": 0}, "on_each_pair's_order": {"agree": 0, "disagree": 0, "too_close_to_tell": 1}, "mean_difference": -0.145, "mean_absolute_difference_as_percent_of_the_mean_size": 8.5, "mean_absolute_difference_in_changes_between_members_as_percent_of_their_mean_size": null}}}]}